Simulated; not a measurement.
{"material": "amorphous SiO₂/largely crystalline HfO₂ with an oxide layer of 50% Be and 50% Ho, at 10.9×10¹⁴ cations/cm²", "family": "thinner and thicker dipole layers between amorphous silica and largely crystalline hafnia", "design": {"dopant": "Ho", "codopant": "Be", "share": 50, "cations": 12}, "added_cations_1e14_per_cm2": {"Be": 5.44, "Ho": 5.44}, "method": "Learned potentials made this structure. NEP89 quenched the two films, and PET-MAD relaxed them, and then, with every mass set to 25 u, melted the middle of the stack at 5000 K, held it at 3200 K for 4.5 ps, cooled it to 1400 K in 9 ps and then to 100 K, and relaxed it. r²SCAN in our DFT code at 500 eV (PAW, Γ point, dipole correction) then relaxed it for up to 12 steps, towards 0.12 eV/Å. Atoms tagged 0 stayed where the potentials put them, and those tagged 2 moved as one body. The undoped stacks' and crystalline oxides' values were calculated beforehand in our DFT code, with the same PAW files. A threshold shift is the vacuum step of a blank, which is the same stack with a layer of HfO₂, less this stack's. The learned potential is poor for open 4f shells, so it melted Y in place of Ho, and only the DFT relaxation tells the two apart. There Ho is trivalent, with its 4f electrons held in the core, so their levels are left out of the gap. The blank's layer has as many cations as this one. What HSE06 adds to the blank is taken from a blank with eight. No cell was tested for whether bonds still join the silica to the hafnia.", "check_against_measurements": "At this dose the method failed its check. With La, Al and Y, mean shifts from the blank were 0.37 V off, where predicting no shift gives 0.29, though the three came out in the measured order. From the stack with no layer, which wasn't the check's zero, they were 0.20 V off. The measured values were interpolated or scaled from other doses, and the other elements and quantities are unchecked at this one. No measured shift was compared for Be. No measured shift was compared for Ho.", "limits": "There is no silicon channel, gate metal or fixed charge, and the layer was put at the interface by hand. The potentials have no explicit long-range electrostatics. PET-MAD's energies favour large dipoles more than r²SCAN's do, so it probably exaggerates differences between layers. The slab's free faces can set its gap. The melt's height is fixed by an assumed volume for each oxide, which the added thickness mostly repeats.", "note": "This is one small glass. Its step scatters from glass to glass by 0.6 to 1.2 V, depending on the layer, so only the mean of many is a prediction. A state's shares are as our DFT code divides it among the atoms, and another division would give other shares.", "caution": "Some of these results are doubtful; see the notes after them.", "zero_of_the_shifts": "The blank only adds HfO₂ to HfO₂, which should shift nothing, yet its vacuum step lies 0.41 ± 0.05 V from that of the stack with no layer, for an unknown cause. So the zero of these shifts is unsure by about that much, and those from the blank were mostly more negative than the measured ones. This layer's mean shift is negative from the blank and positive from the stack with no layer, so the calculation doesn't show which way it moves a threshold.", "threshold_shift_of_all_cells_V": {"mean": -0.375, "standard_error": 0.075, "cells": 128, "mean_from_the_stack_with_no_layer": 0.035}, "r2SCAN": {"vacuum_step_hafnia_less_silica_eV": -0.913, "slab_gap_eV": 4.164, "highest_filled_state_shares": {"O": 0.95, "Si": 0.0, "Hf": 0.05, "Be": 0.0, "Ho": 0.0}, "lowest_empty_state_shares": {"O": 0.47, "Si": 0.0, "Hf": 0.5, "Be": 0.01, "Ho": 0.02}, "threshold_shift_V": -0.117, "largest_force_left_eV_per_angstrom": 0.08, "dopants": {"Be": {"effective_coordination_number": 3.3, "oxygen_bond_angstrom": 1.603, "share_of_its_oxygens_on_Si": 0.31, "share_of_its_oxygens_on_Hf": 0.69}, "Ho": {"effective_coordination_number": 5.34, "oxygen_bond_angstrom": 2.257, "share_of_its_oxygens_on_Si": 0.48, "share_of_its_oxygens_on_Hf": 0.7}}, "Si_O_Si_bridges": 38, "oxygens_on_one_Si": 20, "O_O_bonds": 0}, "structure_from_the_learned_potentials": {"cell_angstrom": [10.5, 10.5, 29.0], "elements": "O Si O Si O O Si Si O Si O Si O O O O Si O O O O Si Si O O O Si O O O O O Si O O O O Si O O O O Si O O Si Si Si O O O Si O O Si O O O O O O Si Si O O O O O Si Si Si Si O Hf O O Hf O O O Hf Hf O O O Hf O Hf O Hf O O Hf O O O O Hf O O O O O Hf Hf O O Hf Hf O O Hf Hf O Hf O O Hf O O O O O O O O Hf O Hf O Hf O O O O O O Hf O O O Hf Hf Hf O O O Be O O Be O O Ho Be Be O O Ho Ho O O O Be Be Ho Ho O O O Ho", "tags": "001110000111110001010111100110010101011101101011111100110110000000000011112222222112121111212222121111112121222222222121111222211122121211112111111111111111111111111111111", "positions_angstrom": [[10.264, 2.8, 5.288], [2.263, 7.018, 6.833], [2.334, 4.706, 12.743], [7.086, 0.052, 11.94], [4.282, 8.73, 9.835], [3.798, 2.827, 8.078], [10.419, 5.594, 7.328], [8.931, 3.667, 5.797], [3.517, 6.931, 5.83], [7.751, 3.556, 15.199], [2.298, 2.36, 10.32], [3.765, 2.364, 9.609], [9.52, 3.731, 12.159], [3.971, 6.558, 13.719], [2.628, 7.058, 8.413], [5.298, 7.05, 7.654], [6.586, 6.3, 8.246], [8.174, 9.492, 12.45], [7.691, 7.498, 8.311], [8.855, 6.738, 10.597], [1.378, 5.684, 6.65], [9.638, 1.986, 19.359], [0.377, 7.335, 14.53], [9.084, 2.513, 9.784], [0.701, 0.264, 10.931], [4.754, 1.205, 6.136], [3.985, 2.627, 6.473], [4.318, 0.875, 9.828], [9.499, 0.559, 18.513], [5.816, 10.239, 8.107], [1.142, 0.468, 5.919], [10.168, 7.197, 16.012], [9.658, 3.0, 8.359], [4.299, 0.937, 14.578], [2.437, 2.69, 5.925], [1.262, 3.39, 15.356], [10.167, 6.987, 8.105], [5.793, 4.527, 10.769], [4.738, 3.42, 10.301], [6.535, 10.1, 10.498], [7.506, 3.908, 5.011], [1.666, 8.458, 10.381], [5.204, 10.054, 9.594], [3.308, 9.922, 7.229], [0.921, 2.045, 12.691], [5.055, 7.336, 6.066], [0.622, 9.554, 9.815], [9.075, 7.519, 9.219], [6.13, 5.696, 9.696], [7.163, 3.8, 11.135], [9.603, 9.007, 9.693], [3.555, 5.71, 12.371], [1.452, 8.335, 6.325], [1.031, 9.946, 8.325], [3.006, 7.696, 9.872], [3.08, 0.656, 12.197], [5.306, 8.948, 5.843], [3.262, 6.58, 11.022], [5.075, 5.089, 12.123], [5.923, 6.235, 5.201], [10.247, 4.506, 8.511], [1.723, 9.815, 6.904], [6.281, 4.722, 5.772], [6.855, 5.044, 7.262], [4.933, 3.802, 5.844], [8.547, 2.899, 7.18], [9.44, 5.187, 6.107], [0.447, 2.175, 7.774], [0.943, 2.064, 6.204], [4.836, 10.209, 6.801], [1.822, 1.367, 11.525], [8.488, 2.9, 11.265], [3.199, 5.544, 16.347], [5.657, 1.687, 15.971], [0.635, 6.402, 23.926], [0.63, 8.844, 23.987], [9.385, 2.456, 23.564], [2.381, 6.451, 21.967], [4.13, 6.401, 23.924], [2.382, 1.203, 21.983], [2.381, 7.697, 23.556], [2.485, 3.644, 16.906], [0.578, 2.139, 20.085], [9.381, 9.176, 22.174], [8.816, 0.279, 15.117], [5.884, 2.456, 23.565], [3.942, 0.028, 20.299], [7.53, 3.755, 18.643], [9.258, 3.158, 14.816], [3.12, 8.876, 19.447], [5.878, 6.455, 21.966], [1.38, 4.921, 18.02], [0.634, 5.038, 22.449], [2.382, 3.921, 22.167], [7.633, 8.844, 23.989], [0.632, 3.6, 23.983], [7.377, 0.004, 20.296], [9.382, 7.699, 23.557], [8.207, 2.387, 20.055], [4.302, 5.188, 20.371], [4.78, 0.369, 17.24], [2.39, 7.011, 19.285], [5.915, 2.619, 19.406], [9.279, 6.367, 19.787], [4.132, 10.29, 22.465], [1.553, 10.08, 19.48], [9.385, 6.451, 21.97], [2.275, 5.112, 19.806], [7.633, 10.292, 22.467], [5.884, 3.926, 22.17], [7.633, 1.158, 23.942], [2.383, 2.453, 23.565], [0.632, 10.29, 22.466], [9.386, 3.922, 22.165], [7.636, 5.038, 22.446], [0.636, 1.156, 23.942], [4.13, 8.842, 23.985], [8.453, 9.342, 19.073], [4.133, 1.156, 23.94], [4.383, 3.179, 16.289], [7.602, 5.094, 20.32], [9.544, 3.081, 18.134], [3.253, 3.341, 19.059], [5.883, 9.18, 22.177], [7.636, 3.6, 23.98], [5.883, 1.207, 21.983], [5.881, 7.698, 23.556], [5.081, 8.068, 18.954], [8.006, 6.924, 16.357], [1.911, 7.653, 14.96], [4.132, 5.037, 22.448], [2.381, 9.176, 22.174], [8.468, 5.704, 17.999], [9.383, 1.202, 21.984], [10.002, 7.997, 18.957], [7.63, 6.403, 23.92], [3.088, 8.798, 17.42], [2.366, 1.378, 19.653], [0.396, 5.198, 20.401], [7.477, 8.751, 17.435], [4.132, 3.599, 23.981], [0.55, 3.945, 13.506], [5.341, 8.856, 16.98], [5.964, 6.442, 19.822], [7.959, 8.071, 14.708], [7.648, 7.648, 20.024], [4.244, 8.901, 15.023], [7.829, 9.621, 15.107], [0.912, 0.383, 15.093], [6.382, 10.116, 15.459], [6.701, 1.527, 20.35], [10.424, 5.966, 13.736], [5.718, 0.048, 12.87], [2.736, 0.075, 16.035], [4.848, 3.781, 19.257], [5.259, 9.99, 14.392], [8.003, 1.444, 11.938], [1.95, 1.634, 17.524], [1.669, 6.938, 17.165], [10.069, 0.151, 13.375], [5.912, 6.998, 16.338], [5.773, 4.927, 18.411], [6.437, 3.003, 14.428], [3.387, 7.714, 14.519], [4.296, 0.796, 13.021], [10.123, 1.646, 16.357], [8.7, 7.362, 12.635], [7.528, 5.178, 15.312], [7.344, 2.831, 16.696], [10.437, 8.461, 13.45], [5.07, 5.211, 15.379]]}, "structure_after_r2SCAN": {"cell_angstrom": [10.5, 10.5, 29.0], "elements": "O Si O Si O O Si Si O Si O Si O O O O Si O O O O Si Si O O O Si O O O O O Si O O O O Si O O O O Si O O Si Si Si O O O Si O O Si O O O O O O Si Si O O O O O Si Si Si Si O Hf O O Hf O O O Hf Hf O O O Hf O Hf O Hf O O Hf O O O O Hf O O O O O Hf Hf O O Hf Hf O O Hf Hf O Hf O O Hf O O O O O O O O Hf O Hf O Hf O O O O O O Hf O O O Hf Hf Hf O O O Be O O Be O O Ho Be Be O O Ho Ho O O O Be Be Ho Ho O O O Ho", "tags": "001110000111110001010111100110010101011101101011111100110110000000000011112222222112121111212222121111112121222222222121111222211122121211112111111111111111111111111111111", "positions_angstrom": [[10.264, 2.8, 5.288], [2.263, 7.018, 6.833], [2.438, 4.73, 12.71], [7.173, 0.106, 11.886], [4.338, 8.722, 9.831], [3.798, 2.827, 8.078], [10.419, 5.594, 7.328], [8.931, 3.667, 5.797], [3.517, 6.931, 5.83], [7.899, 3.608, 15.058], [2.327, 2.395, 10.298], [3.798, 2.359, 9.603], [9.592, 3.804, 12.084], [4.12, 6.613, 13.627], [2.628, 7.058, 8.413], [5.298, 7.05, 7.654], [6.586, 6.3, 8.246], [8.258, 9.547, 12.393], [7.691, 7.498, 8.311], [8.845, 6.71, 10.573], [1.378, 5.684, 6.65], [9.84, 2.063, 19.207], [0.528, 7.42, 14.392], [9.121, 2.484, 9.774], [0.756, 0.272, 10.913], [4.754, 1.205, 6.136], [3.985, 2.627, 6.473], [4.308, 0.853, 9.813], [9.697, 0.644, 18.351], [5.816, 10.239, 8.107], [1.142, 0.468, 5.919], [10.342, 7.278, 15.884], [9.658, 3.0, 8.359], [4.414, 1.036, 14.506], [2.437, 2.69, 5.925], [1.385, 3.445, 15.244], [10.167, 6.987, 8.105], [5.844, 4.504, 10.744], [4.813, 3.371, 10.292], [6.597, 10.147, 10.453], [7.506, 3.908, 5.011], [1.726, 8.466, 10.383], [5.236, 10.06, 9.598], [3.308, 9.922, 7.229], [0.946, 2.084, 12.636], [5.055, 7.336, 6.066], [0.661, 9.543, 9.823], [9.078, 7.511, 9.217], [6.121, 5.695, 9.684], [7.232, 3.818, 11.075], [9.646, 8.975, 9.734], [3.652, 5.723, 12.329], [1.452, 8.335, 6.325], [1.031, 9.946, 8.325], [3.056, 7.698, 9.856], [3.119, 0.705, 12.186], [5.306, 8.948, 5.843], [3.346, 6.563, 10.97], [5.146, 5.049, 12.108], [5.923, 6.235, 5.201], [10.247, 4.506, 8.511], [1.723, 9.815, 6.904], [6.281, 4.722, 5.772], [6.855, 5.044, 7.262], [4.933, 3.802, 5.844], [8.547, 2.899, 7.18], [9.44, 5.187, 6.107], [0.447, 2.175, 7.774], [0.943, 2.064, 6.204], [4.836, 10.209, 6.801], [1.861, 1.394, 11.496], [8.556, 2.935, 11.244], [3.364, 5.642, 16.19], [5.802, 1.771, 15.887], [0.843, 6.498, 23.745], [0.837, 8.94, 23.807], [9.592, 2.552, 23.384], [2.588, 6.547, 21.786], [4.338, 6.497, 23.743], [2.589, 1.3, 21.802], [2.588, 7.793, 23.375], [2.652, 3.732, 16.743], [0.796, 2.2, 19.906], [9.589, 9.272, 21.993], [8.968, 0.346, 15.081], [6.091, 2.552, 23.384], [4.143, 0.115, 20.126], [7.742, 3.833, 18.491], [9.413, 3.2, 14.704], [3.328, 8.947, 19.276], [6.086, 6.551, 21.786], [1.564, 5.018, 17.856], [0.842, 5.135, 22.268], [2.589, 4.018, 21.987], [7.84, 8.94, 23.808], [0.84, 3.697, 23.803], [7.576, 0.086, 20.114], [9.589, 7.796, 23.377], [8.404, 2.464, 19.897], [4.511, 5.276, 20.183], [4.918, 0.438, 17.131], [2.57, 7.101, 19.116], [6.108, 2.701, 19.227], [9.495, 6.465, 19.619], [4.339, 10.387, 22.284], [1.788, 10.172, 19.212], [9.592, 6.548, 21.79], [2.476, 5.202, 19.628], [7.841, 10.388, 22.287], [6.091, 4.023, 21.989], [7.841, 1.255, 23.761], [2.59, 2.55, 23.385], [0.839, 10.387, 22.285], [9.593, 4.018, 21.985], [7.843, 5.134, 22.266], [0.843, 1.253, 23.761], [4.338, 8.938, 23.805], [8.638, 9.419, 18.891], [4.341, 1.252, 23.76], [4.56, 3.297, 16.15], [7.808, 5.187, 20.142], [9.745, 3.164, 17.984], [3.461, 3.43, 18.872], [6.091, 9.276, 21.997], [7.843, 3.697, 23.799], [6.09, 1.304, 21.802], [6.089, 7.794, 23.375], [5.276, 8.146, 18.795], [8.176, 6.971, 16.221], [2.062, 7.741, 14.806], [4.339, 5.134, 22.268], [2.588, 9.273, 21.994], [8.681, 5.772, 17.84], [9.59, 1.299, 21.804], [10.207, 8.095, 18.796], [7.838, 6.5, 23.739], [3.282, 8.836, 17.24], [2.592, 1.459, 19.46], [0.603, 5.296, 20.226], [7.667, 8.832, 17.251], [4.339, 3.695, 23.801], [0.627, 4.004, 13.426], [5.504, 8.917, 16.808], [6.17, 6.519, 19.643], [8.116, 8.151, 14.606], [7.851, 7.733, 19.837], [4.401, 8.984, 14.868], [7.981, 9.685, 15.08], [1.057, 0.423, 14.974], [6.526, 10.207, 15.337], [6.895, 1.607, 20.173], [10.549, 6.053, 13.612], [5.79, 0.131, 12.786], [2.884, 0.127, 15.912], [5.052, 3.873, 19.058], [5.39, 10.096, 14.286], [8.088, 1.491, 11.929], [2.137, 1.722, 17.334], [1.85, 7.022, 17.007], [10.163, 0.206, 13.327], [6.078, 7.056, 16.202], [5.982, 5.005, 18.218], [6.599, 3.027, 14.294], [3.538, 7.804, 14.376], [4.366, 0.881, 12.958], [10.32, 1.72, 16.234], [8.822, 7.448, 12.566], [7.693, 5.236, 15.152], [7.51, 2.91, 16.561], [10.566, 8.543, 13.315], [5.237, 5.285, 15.252]]}, "notes_on_the_results": {"known_limit": "Where our DFT code holds a lanthanide's 4f shell in the core, it uses pslibrary's PAW files with an added f projector. That projector was set by agreement with VASP, so a repeat in VASP isn't wholly independent. "}, "run_times": ["melt and quench of 2 cells with the learned potential PET-MAD, 64 runs (171 atoms): 2,297 to 5,352 s each on 4 vCPUs (AMD EPYC, Intel Xeon).", "r²SCAN relaxation in our DFT code, 128 runs (171 atoms): 134 to 730 s each on 16 vCPUs (AMD EPYC, Intel Xeon).", "HSE06 single point in our DFT code, 4 runs (171 atoms): 404 to 484 s each on 16 vCPUs (AMD EPYC)."]}